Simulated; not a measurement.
{"formula": "MgTiSiO5", "space_group": "P1", "property": "effective masses", "method": {"name": "r²SCAN without spin–orbit coupling or phonons, as the bare bands' conductivity masses, averaged over each edge's carriers at 300 K", "program": "The DFT code and BoltzTraP2 26.3.1"}, "notes": ["A carrier's mass is the harmonic mean over directions.", "The distance to the next band is the least at one k-point, among the states within 0.1 eV of the edge.", "Coordinates of k are in the reciprocal axes of the conventional cell.", "The remaining notes are on the crystal's structure and ground state.", "In a wide-gap oxide of Ti, V, Nb, Ta, Mo or W, the gap in r²SCAN is typically 0 to 15% below the measured edge of absorption, by our tests."], "caution": "Some of these results are doubtful; see the notes after them.", "structure": {"cell": {"a": 5.16, "b": 5.388, "c": 6.988, "alpha": 105.23, "beta": 101.95, "gamma": 107.97}, "sites": [["Mg", "1a", 0, 0, 0], ["Mg", "1a", 0.3182, 0.5841, 0.4117], ["Ti", "1a", 0.6572, 0.2934, 0.2123], ["Ti", "1a", 0.6632, 0.2889, 0.7128], ["Si", "1a", 0.3476, 0.615, 0.9472], ["Si", "1a", 0.972, 0.9682, 0.4614], ["O", "1a", 0.0605, 0.4969, 0.7493], ["O", "1a", 0.2602, 0.0851, 0.6576], ["O", "1a", 0.3502, 0.4279, 0.102], ["O", "1a", 0.3545, 0.9152, 0.0861], ["O", "1a", 0.5616, 0.3636, 0.4515], ["O", "1a", 0.6319, 0.6474, 0.8722], ["O", "1a", 0.6882, 0.9348, 0.5368], ["O", "1a", 0.7587, 0.219, 0.9557], ["O", "1a", 0.9648, 0.6685, 0.3206], ["O", "1a", 0.9688, 0.1569, 0.3077]], "relaxed_in": "r²SCAN", "starting_structure": "a calculated one from the Alexandria database"}, "values": {"electron_mass_mₑ": 4.7, "electron_masses_by_direction_mₑ": {"at 4° from b": 2.1, "at 20° from c": 7.0, "at 5° from the normal to the bc plane": 34}, "electron_density_of_states_mass_mₑ": 7.4, "effective_density_of_conduction_states_at_300_K_per_cm3": 5.1e+20, "conduction_bottom_at": "Γ", "distance_to_the_next_conduction_band_eV": 0.11, "hole_mass_mₑ": 3.1, "hole_masses_by_direction_mₑ": {"at 10° from the normal to the bc plane": 1.7, "at 14° from [011]": 3.7, "at 6° from [01−1]": 9.9}, "hole_density_of_states_mass_mₑ": 7.1, "effective_density_of_valence_states_at_300_K_per_cm3": 4.7e+20, "valence_top_at": "zone-boundary point k = (0, 0.5, 0)", "distance_to_the_next_valence_band_eV": 0.03}, "ground_state": {"method": "r²SCAN", "program": "dft", "energy_above_hull_meV_per_atom": 57, "magnetic_order": "none"}, "notes_on_the_results": {"on_the_method": {"known_error": "We have no test on bands as narrow as its electrons' and holes', whose masses depend strongly on the functional, and whose real carriers often hop as small polarons."}}, "run_times": {"this_property": ["r²SCAN single point with band energies, 5 runs (16 atoms, 64 k-points): from 15 s (bands at 268 k-points) to 26 s (bands at 320 k-points) on 16 vCPUs (AMD EPYC), summing to 94 s.", "r²SCAN single point with band energies (16 atoms, 64 k-points, bands at 1 k-point): 13 s on 4 vCPUs (AMD EPYC).", "BoltzTraP2, band interpolation and Boltzmann transport (16 atoms, 7 bands, 717 irreducible k-points): 16 s on 4 vCPUs (Intel Xeon).", "Together these used 27 vCPU-minutes."]}}